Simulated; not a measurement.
{"title": "HF turning OH into H₂O, with NH₃ as the proton's relay, on amorphous InGaZnO₄ with 6.9 OH per nm², with its F going to Ga", "sort": "an anion's removal by an acid", "process": "chemical etching, by neutral molecules or atoms in a vacuum, with no ions, light or solvent", "equation": "*Ga + *OH + HF(g) + NH₃(g) → *Ga–F + H₂O(g) + NH₃(g)", "notation": "A star marks an atom that is bound to the rest of the solid, a dot a dangling bond, and (g) one molecule or atom in the gas.", "surface": "amorphous InGaZnO₄ with 6.9 OH per nm².", "molecules": ["HF, hydrogen fluoride", "NH₃, ammonia"], "series": [{"series": "A molecule parts over two of the surface's atoms (the etchant: HF; the surface: amorphous InGaZnO₄ with 6.9 OH per nm²; the atoms to which its halves are drawn: Ga and OH)", "what_changes": "the proton's relay", "here": "NH₃"}, {"series": "A molecule parts over two of the surface's atoms (the etchant: HF; the proton's relay: NH₃; the atoms to which its halves are drawn: a cation and OH)", "what_changes": "the surface and its site", "here": "amorphous InGaZnO₄ with 6.9 OH per nm²; Ga and OH"}], "method": {"slab": "The slab was cut from a glass that the learned potential PET-MAD-S 1.6 quenched from the melt, and that r²SCAN+rVV10 relaxed to zero stress. Its lower part is held, and carries three split water molecules. That potential placed the water, and annealed the slab, and r²SCAN+rVV10 then chose among several forms. For this record DFT relaxed all but the 49 held atoms of the slab's 105 (Ga₁₂In₁₂Zn₁₂H₁₄O₅₅), in a periodic cell of 10.83 by 10.76 Å at 88° (1.16 nm²) that is 27.5 Å high.", "dft": "Plane-wave PAW DFT, with a cutoff of 570 eV (around which the plane waves fade out), the Γ point alone, Gaussian smearing of 0.01 eV and a dipole correction. Each gas is one molecule in a box, at the same cutoff. Structures were converged on r²SCAN+rVV10's own forces, to 0.03 eV/Å unless a doubt says otherwise, by our optimiser, in which a learned potential only chooses the next point. Each energy is then a single point with a search for lower electronic states, magnetic ones included. The values in HSE06-D3(BJ), rev-vdW-DF2, RPBE and ωB97M-V are such single points on r²SCAN+rVV10's structures, and not those methods' own minima or saddles. RPBE has no dispersion term, so can put a state that dispersion binds, as it does a large adsorbed molecule, far too high.", "search": "Paths were searched with the potential PET-MAD (PET-MAD-S 1.6, learned from r²SCAN without spin), with D3(BJ) added. From 11 choices of reacting atoms it relaxed 179 poses with the bonds half made, tried to climb from 28 of them to saddles, and drove the bonds from 16 other starts, and found 10 paths, repeats included. The choices were of these sorts: over two bonded atoms; over two atoms that aren't bonded. 7 of the lowest paths were then tried in DFT. The record gives one that runs downhill from the gas if there is one, and otherwise the lowest, preferring those without side reactions. Each saddle has a negative curvature in DFT, and was followed down on both sides. A lower path, or another reaction altogether, may exist. Any barrier between the gas and the path's start wasn't searched for in DFT. Beside those counts, a second search from 40 new starts, with another learned potential, offered DFT two further paths. The path that is given came from it. The lowest product was also sought by a second search, from new starts.", "zero_point_terms": "They are harmonic, from the vibrations of 12 atoms at and around the reacting bonds, with all the others held.", "warnings": "The optimiser's points go through the program's interface for dynamics, which can warn of a trajectory's energy whenever the search jumps to an unrelated structure. A real change of electronic state at a given structure shows against its single point, and is then listed as a doubt."}, "known_errors": ["This sort of step hasn't been checked against measurements. Where 17 saddles from the same search were set against experiments, mostly for small molecules on silicon and metals, r²SCAN+rVV10's energy from the gas was off by 0.38 eV on average (70% of their mean size), and too low in 16.", "In a random 44 steps with a whole barrier, a harder search from another seed moved that by a mean 0.04 eV (3%), and lowered no highest saddle by over 0.05 eV, but in two it found only a barrier 0.3 or 0.5 eV (5 or 48%) higher. Of eight with a partial or stray path, it lowered one by 1.05 eV (75% of those barriers' mean). Of 11 with no barrier, it gave a saddle in one. ", "Energies are electronic ones, extrapolated to no smearing, with no zero-point, thermal or entropy terms and no spin–orbit coupling. They hold for this slab and coverage, and the slab's size wasn't varied for this case."], "doubts": ["This is one patch of 1.2 nm² of one glass, whose sites differ from each other and from other patches'.", "Some of these results are doubtful; see the notes after them."], "reacting_bonds": {"mechanism_searched": "The molecule's F goes to Ga. Its H goes to OH, which leaves as H₂O. The proton goes by way of NH₃, which takes it and gives up one of its own.", "site_and_mechanism": "over two bonded atoms", "bonds_to_form": ["Ga81–F106", "N108–H107", "O66–H109"], "bonds_to_break": ["F106–H107", "N108–H109"], "bonds_free_to_break_or_stay": ["O66–Ga81"]}, "outcome": "One saddle was found on the path. The step's largest rise is from the path's start to the products apart. The path's end is barely a minimum, and would hardly last.", "values": [{"quantity": "barrier, for a later part of the step", "definition": "The energy of the saddle less that of the path's start.", "eV": {"r²SCAN+rVV10": 0.22, "HSE06-D3(BJ)": 0.28, "rev-vdW-DF2": 0.25, "RPBE": 0.35, "ωB97M-V": 0.24}, "agreement": "The slab's 4 methods with dispersion span 0.06 eV, or 27% of r²SCAN+rVV10's value.", "zero_point_term_to_add_eV": {"r²SCAN+rVV10": -0.1}}, {"quantity": "saddle's energy from the gas, for a later part of the step", "definition": "The energy of the saddle less that of the reactants apart. It's negative where the saddle lies below the gas's level.", "eV": {"r²SCAN+rVV10": -1.82, "HSE06-D3(BJ)": -1.48, "rev-vdW-DF2": -1.56, "RPBE": -0.55, "ωB97M-V": -1.55}, "agreement": "The slab's 4 methods with dispersion agree on the sign, and span 0.34 eV, or 19% of r²SCAN+rVV10's value. RPBE, without dispersion, has the same sign as r²SCAN+rVV10.", "zero_point_term_to_add_eV": {"r²SCAN+rVV10": 0.16}}, {"quantity": "reverse barrier, for a part of the step", "definition": "The energy of the saddle less that of the path's end.", "eV": {"r²SCAN+rVV10": 0.01, "HSE06-D3(BJ)": 0.02, "rev-vdW-DF2": 0.01, "RPBE": 0.05, "ωB97M-V": 0.05}, "agreement": "The slab's 4 methods with dispersion span 0.04 eV.", "zero_point_term_to_add_eV": {"r²SCAN+rVV10": -0.04}}, {"quantity": "largest rise", "definition": "Each method's own largest rise from one state to a later one, between the reactants and the products, among the states that it calculated. In r²SCAN+rVV10 it's from the path's start to the products apart.", "eV": {"r²SCAN+rVV10": 1.7, "HSE06-D3(BJ)": 1.43, "rev-vdW-DF2": 1.45, "RPBE": 0.37, "ωB97M-V": 1.45}, "agreement": "The slab's 4 methods with dispersion span 0.27 eV, or 16% of r²SCAN+rVV10's value.", "zero_point_term_to_add_eV": {"r²SCAN+rVV10": -0.26}}, {"quantity": "adsorption energy", "definition": "The energy of the adsorbed complex less that of the reactants apart. It's negative where the gas binds, before it reacts. Only places near the reacting sites were searched.", "eV": {"r²SCAN+rVV10": -1.59, "HSE06-D3(BJ)": -1.47, "rev-vdW-DF2": -1.54, "RPBE": -0.89, "ωB97M-V": -1.36}, "agreement": "The slab's 4 methods with dispersion agree on the sign, and span 0.23 eV, or 14% of r²SCAN+rVV10's value. RPBE, without dispersion, has the same sign as r²SCAN+rVV10.", "zero_point_term_to_add_eV": {"r²SCAN+rVV10": 0.14}}, {"quantity": "reaction energy", "definition": "The energy of the products apart less that of the reactants apart. It's negative where the step releases energy. The surface after was relaxed from this path's end, and may not be in its lowest form.", "eV": {"r²SCAN+rVV10": -0.34, "HSE06-D3(BJ)": -0.34, "rev-vdW-DF2": -0.36, "RPBE": -0.54, "ωB97M-V": -0.34}, "agreement": "The slab's 4 methods with dispersion agree on the sign, and span 0.02 eV, or 6% of r²SCAN+rVV10's value. RPBE, without dispersion, has the same sign as r²SCAN+rVV10.", "zero_point_term_to_add_eV": {"r²SCAN+rVV10": 0.0}}, {"quantity": "reaction energy to the lowest product found", "definition": "The same equation's energy, to the lowest product of a separate search over sites and conformers, which a learned potential proposed and DFT relaxed. No path to that product was calculated. This case's series take this value. Its route or site: over two bonded atoms. In it Ga83 is bonded to F106, O71, O67 and O78; F106 is bonded to Ga83. r²SCAN+rVV10 chose that product, and in RPBE the record's other one is lower.", "eV": {"r²SCAN+rVV10": -0.39, "HSE06-D3(BJ)": -0.36, "rev-vdW-DF2": -0.35, "RPBE": -0.43, "ωB97M-V": -0.38}, "agreement": "The slab's 4 methods with dispersion agree on the sign, and span 0.04 eV, or 10% of r²SCAN+rVV10's value. RPBE, without dispersion, has the same sign as r²SCAN+rVV10."}, {"quantity": "reaction energy before anything leaves", "definition": "The energy of the path's end less that of the reactants apart.", "eV": {"r²SCAN+rVV10": -1.82, "HSE06-D3(BJ)": -1.51, "rev-vdW-DF2": -1.56, "RPBE": -0.59, "ωB97M-V": -1.6}, "agreement": "The slab's 4 methods with dispersion agree on the sign, and span 0.31 eV, or 17% of r²SCAN+rVV10's value. RPBE, without dispersion, has the same sign as r²SCAN+rVV10.", "zero_point_term_to_add_eV": {"r²SCAN+rVV10": 0.2}}, {"quantity": "desorption energy of what leaves", "definition": "The energy of the products apart less that of the path's end. It includes the surface's relaxation afterwards, and no barrier to it was searched for.", "eV": {"r²SCAN+rVV10": 1.49, "HSE06-D3(BJ)": 1.17, "rev-vdW-DF2": 1.2, "RPBE": 0.06, "ωB97M-V": 1.26}, "agreement": "The slab's 4 methods with dispersion agree on the sign, and span 0.32 eV, or 21% of r²SCAN+rVV10's value. RPBE, without dispersion, has the same sign as r²SCAN+rVV10.", "zero_point_term_to_add_eV": {"r²SCAN+rVV10": -0.2}}], "notes": ["No rate is given, since the barrier or the vibrations that were calculated don't support one."], "states": {"about": "All of these are r²SCAN+rVV10's, unless a key names another method. An atom's number is its place in the cell, and a bonded neighbour is any atom within about 1.3 times the sum of the covalent radii, which at a saddle can be a mere contact. Energies count from the surface before the step, with any arriving gas far away. An imaginary wavenumber is from DFT's curvature along a direction that the optimiser's model gave, so its size is a lower limit. Stiff vibrations are the harmonic ones above 1300 cm⁻¹, of the atoms around the reacting bonds alone. A slab's gap and edges are those of the whole thin slab at its k-points, surface states and underside included, so they aren't the material's own. Where a molecule has no bound empty level, its LUMO is a state of its box. The dipole is the whole cell's, and is positive where its positive end is on top.", "in_order": [{"state": "the surface before the step", "is": "a minimum", "lengths_Å": {"O66–Ga81": 1.78}, "stiff_vibrations_per_cm": [3724], "bonded_neighbours_Å": {"O66": "H102 0.97, Ga81 1.78", "Ga81": "O66 1.78, O79 1.85, O67 1.86, O69 1.90"}, "bader_charges_e": {"O66": -1.24, "Ga81": 1.92}, "gap_eV": {"r²SCAN+rVV10": 1.91, "HSE06-D3(BJ)": 3.06}, "band_edges_from_the_vacuum_eV": {"r²SCAN+rVV10": {"highest_filled": -5.87, "lowest_empty": -3.96}, "HSE06-D3(BJ)": {"highest_filled": -6.7, "lowest_empty": -3.64}}, "dipole_e_Å": -0.32}, {"state": "the first arriving gas", "is": "a molecule of HF", "lengths_Å": {"F106–H107": 0.92}, "stiff_vibrations_per_cm": [4095], "bonded_neighbours_Å": {"F106": "H107 0.92", "H107": "F106 0.92"}, "bader_charges_e": {"F106": -0.72, "H107": 0.72}, "homo_lumo_gap_eV": {"r²SCAN+rVV10": 9.73, "HSE06-D3(BJ)": 10.74}}, {"state": "the second arriving gas", "is": "a molecule of NH₃", "lengths_Å": {"N108–H109": 1.01}, "stiff_vibrations_per_cm": [1670, 1671, 3475, 3592, 3594], "bonded_neighbours_Å": {"N108": "H111 1.01, H109 1.01, H110 1.01", "H109": "N108 1.01"}, "bader_charges_e": {"N108": -1.05, "H109": 0.35}, "homo_lumo_gap_eV": {"r²SCAN+rVV10": 6.23, "HSE06-D3(BJ)": 6.76}}, {"state": "the adsorbed complex", "is": "a minimum off the path, the lowest that was found with the gas whole, which may lie at another site", "energy_eV": -1.59, "lengths_Å": {"N108–H107": 1.27, "F106–H107": 1.14, "N108–H109": 1.03, "F106–H95": 1.76, "F106–H98": 1.88}, "bonded_neighbours_Å": {"H95": "O94 0.98", "H98": "O97 0.97", "F106": "H107 1.14", "H107": "F106 1.14, N108 1.27", "N108": "H111 1.01, H110 1.02, H109 1.03, H107 1.27", "H109": "N108 1.03"}, "bader_charges_e": {"H95": 0.63, "H98": 0.61, "F106": -0.79, "H107": 0.64, "N108": -1.12, "H109": 0.46, "sum over the atoms from the gas": 0.01}, "gap_eV": {"r²SCAN+rVV10": 1.88, "HSE06-D3(BJ)": 3.03}, "dipole_e_Å": -0.48}, {"state": "the path's start", "is": "a minimum", "energy_eV": -2.03, "lengths_Å": {"Ga81–F106": 3.35, "N108–H107": 1.07, "O66–H109": 1.63, "F106–H107": 1.5, "N108–H109": 1.06, "O66–Ga81": 1.82}, "bonded_neighbours_Å": {"O66": "H102 0.98, Ga81 1.82", "Ga81": "O66 1.82, O79 1.84, O67 1.85, O69 1.89", "F106": "Ga70 1.91", "H107": "N108 1.07", "N108": "H111 1.01, H110 1.03, H109 1.06, H107 1.07", "H109": "N108 1.06"}, "bader_charges_e": {"O66": -1.28, "Ga81": 1.93, "F106": -0.79, "H107": 0.57, "N108": -1.17, "H109": 0.54, "sum over the atoms from the gas": 0.03}, "gap_eV": {"r²SCAN+rVV10": 1.9, "HSE06-D3(BJ)": 3.04}, "dipole_e_Å": 0.21, "other_bonds_since_the_reactants": "Ga70–F106 formed"}, {"state": "the saddle", "is": "a saddle", "energy_eV": -1.82, "lengths_Å": {"Ga81–F106": 2.26, "N108–H107": 1.02, "O66–H109": 1.14, "F106–H107": 1.92, "N108–H109": 1.37, "O66–Ga81": 1.87}, "angles_deg": {"H107–F106–Ga81": 114, "O66–Ga81–F106": 80, "F106–H107–N108": 133, "H109–N108–H107": 97, "N108–H109–O66": 169, "Ga81–O66–H109": 125}, "imaginary_wavenumber_per_cm": 170, "stiff_vibrations_per_cm": [1382, 1605, 1675, 1726, 3258, 3380, 3457, 3583], "bonded_neighbours_Å": {"O66": "H102 0.99, H109 1.14, Ga81 1.87", "Ga81": "O79 1.87, O66 1.87, O69 1.88, O67 1.88, F106 2.26", "F106": "Ga70 1.95, Ga81 2.26", "H107": "N108 1.02", "N108": "H111 1.01, H110 1.02, H107 1.02", "H109": "O66 1.14"}, "bader_charges_e": {"O66": -1.29, "Ga81": 1.98, "F106": -0.8, "H107": 0.46, "N108": -1.14, "H109": 0.62}, "gap_eV": {"r²SCAN+rVV10": 1.95, "HSE06-D3(BJ)": 3.08}, "dipole_e_Å": 0.28, "other_bonds_since_the_reactants": "Ga70–F106 formed"}, {"state": "the path's end", "is": "a minimum", "energy_eV": -1.82, "lengths_Å": {"Ga81–F106": 2.11, "N108–H107": 1.02, "O66–H109": 1.06, "F106–H107": 2.01, "N108–H109": 1.53, "O66–Ga81": 1.9}, "stiff_vibrations_per_cm": [1599, 1669, 1696, 2137, 3101, 3421, 3504, 3586], "bonded_neighbours_Å": {"O66": "H102 1.00, H109 1.06, Ga81 1.90", "Ga81": "O69 1.88, O79 1.88, O67 1.89, O66 1.90, F106 2.11", "F106": "Ga70 1.99, Ga81 2.11", "H107": "N108 1.02", "N108": "H111 1.01, H110 1.02, H107 1.02", "H109": "O66 1.06"}, "bader_charges_e": {"O66": -1.3, "Ga81": 1.99, "F106": -0.8, "H107": 0.43, "N108": -1.13, "H109": 0.64}, "gap_eV": {"r²SCAN+rVV10": 1.95, "HSE06-D3(BJ)": 3.09}, "dipole_e_Å": 0.26, "other_bonds_since_the_reactants": "Ga70–F106 formed"}, {"state": "the surface after the step", "is": "a minimum", "lengths_Å": {"Ga81–F106": 1.75}, "bonded_neighbours_Å": {"Ga81": "F106 1.75, O67 1.83, O79 1.86, O69 1.88", "F106": "Ga81 1.75"}, "bader_charges_e": {"Ga81": 1.98, "F106": -0.75}, "gap_eV": {"r²SCAN+rVV10": 1.85, "HSE06-D3(BJ)": 2.99}, "band_edges_from_the_vacuum_eV": {"r²SCAN+rVV10": {"highest_filled": -6.05, "lowest_empty": -4.2}, "HSE06-D3(BJ)": {"highest_filled": -6.87, "lowest_empty": -3.88}}, "dipole_e_Å": -0.48}, {"state": "the first leaving gas", "is": "a molecule of H₂O", "lengths_Å": {"O66–H109": 0.96}, "stiff_vibrations_per_cm": [1642, 3812, 3912], "bonded_neighbours_Å": {"O66": "H109 0.96, H102 0.96", "H109": "O66 0.96"}, "bader_charges_e": {"O66": -1.14, "H109": 0.57}, "homo_lumo_gap_eV": {"r²SCAN+rVV10": 7.22, "HSE06-D3(BJ)": 7.97}}, {"state": "the second leaving gas", "is": "a molecule of NH₃", "lengths_Å": {"N108–H107": 1.01}, "stiff_vibrations_per_cm": [1669, 1669, 3474, 3591, 3592], "bonded_neighbours_Å": {"H107": "N108 1.01", "N108": "H107 1.01, H111 1.01, H110 1.01"}, "bader_charges_e": {"H107": 0.35, "N108": -1.05}, "homo_lumo_gap_eV": {"r²SCAN+rVV10": 6.23, "HSE06-D3(BJ)": 6.76}}]}, "structures": {"about": "Positions in Å of the reacting groups and the atoms that hold them, with the vacuum along +z. The minima and saddles are r²SCAN+rVV10's. The slab is periodic in its plane, so two bonded atoms may be printed a cell apart.", "the path's start": "O66 7.03 6.28 17.40; O67 8.45 7.98 15.37; O69 10.29 6.67 16.94; Ga70 8.45 3.31 15.26; O79 9.16 5.03 15.32; Ga81 8.51 6.41 16.35; H102 6.63 7.16 17.46; F106 8.21 3.17 17.15; H107 6.81 3.43 17.64; N108 5.94 3.93 17.98; H109 6.18 4.94 17.78; H110 5.10 3.62 17.48; H111 5.82 3.80 18.98", "the saddle": "O66 6.91 6.38 17.29; O67 8.36 7.91 15.40; O69 10.20 6.58 16.89; Ga70 8.45 3.42 15.16; O79 9.21 5.16 14.93; Ga81 8.46 6.24 16.26; H102 6.49 7.28 17.31; F106 8.27 4.11 16.98; H107 6.60 3.72 17.84; N108 5.80 4.30 18.10; H109 6.30 5.50 17.67; H110 4.97 3.91 17.64; H111 5.67 4.25 19.11", "the path's end": "O66 6.94 6.48 17.38; O67 8.35 7.89 15.41; O69 10.20 6.58 16.89; Ga70 8.44 3.44 15.15; O79 9.22 5.17 14.92; Ga81 8.46 6.22 16.28; H102 6.51 7.38 17.36; F106 8.20 4.23 16.96; H107 6.54 3.81 17.99; N108 5.73 4.38 18.23; H109 6.33 5.69 17.73; H110 4.92 3.96 17.79; H111 5.59 4.33 19.24"}, "notes_on_the_results": {"doubts": ["At the path's start F106–H107 parted already. No saddle was located for that, and one may lie higher."]}, "run_times": ["search for the step's paths with the learned potential PET-MAD and D3(BJ) (111 atoms): 4,950 s on 16 vCPUs (AMD EPYC).", "starts for a second search with the learned potential PET-MAD and D3(BJ) (111 atoms): 258 s on 8 vCPUs (Intel Xeon).", "searches for saddles and their ends with a learned potential, and not DFT (111 atoms): 117 s on one shared H100.", "single points on a second search's paths with the learned potential PET-MAD and D3(BJ) (111 atoms): 234 s on 4 vCPUs (AMD EPYC).", "r²SCAN+rVV10 relaxation, with the learned potential PET-MAD choosing the steps, 14 runs (104 to 111 atoms): 38 to 136 s each on 16 vCPUs (AMD EPYC, Intel Xeon).", "r²SCAN+rVV10 single point, with a search for lower electronic states, 17 runs (104 to 111 atoms): 48 to 112 s each on 16 vCPUs (AMD EPYC, Intel Xeon).", "r²SCAN+rVV10 relaxation of a molecule in the DFT code, with the learned potential PET-MAD choosing the steps, 5 runs (2 to 4 atoms): 11 to 29 s each on 8 vCPUs (AMD EPYC).", "r²SCAN+rVV10 single point of a molecule in the DFT code, with a search for lower electronic states, 5 runs (2 to 4 atoms): 17 to 31 s each on 8 vCPUs (AMD EPYC).", "r²SCAN+rVV10 search for saddles and their ends in the DFT code, with the learned potential PET-MAD choosing the steps (111 atoms): 1,406 s on 16 vCPUs (AMD EPYC).", "search for the lowest product with the learned potential PET-MAD and D3(BJ), 2 runs (107 to 111 atoms): 373 to 490 s each on 16 vCPUs (AMD EPYC).", "first guesses at the step's saddles with the learned potential PET-MAD and D3(BJ) (107 atoms): 224 s on 16 vCPUs (Intel Xeon).", "relaxations with a learned potential, and not DFT (104 atoms): 30 s on one shared H100.", "checks of the proposed structures with the learned potential PET-MAD and D3(BJ) (107 atoms): 35 s on 8 vCPUs (Intel Xeon).", "relaxations with the learned potential PET-MAD and D3(BJ) (104 atoms): 105 s on 8 vCPUs (AMD EPYC).", "rev-vdW-DF2 single point, with a search for lower electronic states, 3 runs (104 to 111 atoms): 33 to 72 s each on 16 vCPUs (AMD EPYC, Intel Xeon).", "RPBE single point, with a search for lower electronic states, 3 runs (104 to 111 atoms): 26 to 48 s each on 16 vCPUs (AMD EPYC, Intel Xeon).", "HSE06-D3(BJ) single point, with a search for lower electronic states, 3 runs (104 to 111 atoms): 13 to 15 s each on one H200.", "ωB97M-V single point, with a search for lower electronic states, 3 runs (104 to 111 atoms): 22 to 23 s each on one H200.", "rev-vdW-DF2 single point of a molecule in the DFT code, with a search for lower electronic states, 4 runs (2 to 4 atoms): 9 to 20 s each on 8 vCPUs (AMD EPYC).", "RPBE single point of a molecule in the DFT code, with a search for lower electronic states, 4 runs (2 to 4 atoms): 6 to 13 s each on 8 vCPUs (AMD EPYC).", "HSE06-D3(BJ) single point of a molecule in the DFT code, with a search for lower electronic states, 4 runs (2 to 4 atoms): 10 to 23 s each on 8 vCPUs (AMD EPYC).", "ωB97M-V single point of a molecule in the DFT code, with a search for lower electronic states, 4 runs (2 to 4 atoms): 30 to 73 s each on 8 vCPUs (AMD EPYC).", "rev-vdW-DF2 single points on 4 structures in the DFT code, with a search for lower electronic states (111 atoms): 565 s on 16 vCPUs (Intel Xeon).", "RPBE single points on 4 structures in the DFT code, with a search for lower electronic states (111 atoms): 151 s on 16 vCPUs (Intel Xeon).", "HSE06-D3(BJ) single points on 4 structures in the DFT code, with a search for lower electronic states (111 atoms): 51 s on one H200.", "ωB97M-V single points on 4 structures in the DFT code, with a search for lower electronic states (111 atoms): 89 s on one H200.", "r²SCAN+rVV10 force constants by finite differences in the DFT code, 6 runs (104 to 111 atoms): 273 to 1,052 s each on 16 vCPUs (AMD EPYC, Intel Xeon).", "r²SCAN+rVV10 force constants by finite differences in the DFT code, 4 runs (2 to 4 atoms): 25 to 72 s each on 8 vCPUs (AMD EPYC)."]}